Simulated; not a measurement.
{"formula": "CaCrO4", "space_group": "I4_1/amd", "property": "point defect", "of": {"defect": "Y on Ca's site"}, "method": {"name": "HSE06 supercell at one k-point, with the atoms held where r²SCAN left them after a search in PBEsol, and corrected for its size", "program": "VASP 6.6.1, with our DFT code for the band gap and the permittivities, and pydefect 0.10.1 for the correction"}, "notes": ["Charges from +1 to −1 were calculated, in a supercell of 48 atoms whose images lie 9.6 Å apart. There, at one mean-value k-point, away from Γ, VASP relaxed ten defect structures with PBEsol, and then, with r²SCAN, the best at each charge that the defect held. A relaxation stops, often at its first step in the second functional, once it is predicted to gain under 4 meV more in the first or 8 meV in the second, and that gain is counted. One that runs out of steps may have up to 50 meV left. The size correction (after Kumagai and Oba) uses a static permittivity of 7.0 to 9.9 by axis.", "Only the nearest neighbours are listed, so longer bonds may be left out.", "In such a compound of Cr, HSE06's gap may be too wide as well as too narrow, and the levels' depths err with it.", "The remaining notes are on the crystal's structure and ground state.", "In a chromate or an alkali metal's vanadate, the gap in r²SCAN can be too wide, as four were by 15 to 23% in our tests."], "caution": "Some of these results are doubtful; see the notes after them.", "values": {"host_band_gap_eV": 3.69, "stable_charges": [1, 0], "further_charges_may_be_stable": true, "transition_levels": [{"charges": "+1/0", "above_valence_band_eV": 2.9, "below_conduction_band_eV": 0.8}]}, "structure": {"origin_choice": 2, "cell": {"a": 7.23, "c": 6.254}, "sites": [["Ca", "4a", 0, 0.75, 0.125], ["Cr", "4b", 0, 0.25, 0.375], ["O", "16h", 0, 0.0702, 0.2154]], "relaxed_in": "r²SCAN", "starting_structure": "a measured one from the Crystallography Open Database"}, "ground_state": {"method": "r²SCAN", "program": "our DFT code", "energy_above_hull_meV_per_atom": 0, "magnetic_order": "none"}, "notes_on_the_results": {"notes": ["VASP then ran HSE06 on two of the defect's structures and on the perfect cell, with the atoms held. Those are the states that were stable in r²SCAN or might become so, and the hybrid hasn't tested any other charge. The valence-band top is the perfect cell's highest level, moved by r²SCAN's step from its k-point to the true top, and the gap of 3.7 eV is HSE06's by our DFT code.", "As the Fermi level rises through the gap, the defect's charge goes from +1 to 0. (+1/0) lies 2.90 eV above the valence-band top and 0.80 eV below the conduction-band bottom. No negative state was found to be stable in the gap (but no starting structure put a second electron into the first one's distortion).", "Counting from the valence-band top, the study from r²SCAN's energies, in the same gap, has (+1/0) at 2.57 eV. That study's energy at a charge of 0 isn't plain r²SCAN's, whose self-interaction tends to spread a carrier. The trapped electron's energy is taken from its orbital, as calculated in the same structure without that carrier.", "At a charge of +1, it has 8 O at 2.32 to 2.43 Å, where Ca had 8 O at 2.38 to 2.49 Å. At a charge of 0, with one unpaired electron and 87% of the atoms' spin on one Cr, it has 8 O at 2.29 to 2.50 Å, where Ca had 8 O at 2.38 to 2.49 Å.", "At a charge of 0, HSE06 leaves a force of 1.0 eV/Å, net of any in the perfect cell, on an atom, so that state might gain up to some tenths of an eV by relaxing. With self-interaction taken out, the study in r²SCAN traps an electron 1.13 eV from the conduction-band bottom, at a charge of 0. Methods can differ by half an eV or more on such a carrier, even on one structure.", "At a charge of −1 the extra electrons spread widely from each of the search's usual starting structures that settled in PBEsol, whose conduction band lies too low. So four distorted starting structures were relaxed again at a k-point where that band lies 0.30 eV higher. None gave a settled structure with those electrons localised in the gap. A DX centre isn't ruled out."], "on_the_method": {"known_error": "Twenty donors' levels were 0.13 eV from measured ones on average, but the eight deeper than 0.1 eV were 0.3 off and the worst 1.2."}}, "run_times": {"this_property": ["Our DFT code, r²SCAN single point (12 atoms, 4×4×4 k-mesh): 8 s on 4 vCPUs (Intel Xeon Platinum 8488C).", "Our DFT code, HSE06 single point (12 atoms, 4×4×4 k-mesh): 18 s on 16 vCPUs (Intel Xeon).", "Our DFT code, r²SCAN single point with band energies (12 atoms, 5×5×5 k-mesh, bands at 4 k-points): 8 s on 4 vCPUs (Intel Xeon).", "Our DFT code, r²SCAN DFPT Γ-point phonons, permittivity and Born charges with their ground state (12 atoms, 5×5×5 k-mesh, further k-points of its own for the field's response): 21 s on 16 vCPUs (AMD EPYC).", "pydefect, finite-size charge corrections, 14 runs: 1 to 2 s each on 4 vCPUs, summing to 27 s.", "Its runs, timed or not, include those on the perfect crystal, and the semilocal search for the defect's structures."]}}